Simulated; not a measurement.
{"formula": "RbSi", "space_group": "P-43n", "property": "orbital make-up of the electronic states", "method": {"name": "r²SCAN, with Löwdin's projections of the states", "program": "our DFT code", "known_error": "In our tests on 61 crystals, our DFT code and VASP agreed within 0.05 eV on a centre and 1 point on a share nine times in ten, but another choice of orbitals often changes a share by 10 to 60% of itself, and typically moves a centre by 0.1 eV, or by 0.3 for an early metal's d and 0.7 for a metal's p."}, "notes": ["Our DFT code projects the states on free atoms' orbitals, made orthogonal by Löwdin's method, and our own script averages over energy, so counts and shares are approximate.", "A shell's centre is the mean energy of the middle 80% of its filled states, over all its element's atoms, and its marks are the means around their 10% and 90% points. Its count includes its share of the bonds, so a formally empty shell has one too.", "Energies are from the valence-band top, and states are counted down to −17 eV. A shell may have gaps between its marks, so its centre is a mean and needn't be a level. Weight in a distant band can pull a mark far out, and the centre too.", "The shares of the highest filled and the lowest empty state are means over any states that are degenerate with them. Those within 0.3 eV can differ, since a flatter band nearby can outweigh that state.", "These states are calculated without spin–orbit coupling, which would split Rb 4p.", "The remaining notes are on the crystal's structure and ground state.", "The gap in r²SCAN is typically 20 to 30% too narrow, by our tests."], "caution": "Some of these results are doubtful; see the notes after them.", "structure": {"cell": {"a": 13.097}, "sites": [["Rb", "8e", 0.1668, 0.1668, 0.1668], ["Rb", "24i", 0.0648, 0.1407, 0.6637], ["Si", "8e", 0.4348, 0.4348, 0.4348], ["Si", "24i", 0.0602, 0.4295, 0.6856]], "relaxed_in": "r²SCAN", "starting_structure": "a measured one from the Crystallography Open Database"}, "values": {"filled_shells": {"Rb 4p": {"electrons_per_atom": 6.0, "centre_eV": -12.15, "lower_mark_eV": -12.5, "upper_mark_eV": -11.9}, "Si 3p": {"electrons_per_atom": 3.1, "centre_eV": -1.66, "lower_mark_eV": -6.9, "upper_mark_eV": -0.4}}, "shares_within_0.3_eV_of_the_valence_band_top_percent": {"Si 3p": 93, "the rest": 7}, "shares_within_0.3_eV_of_the_conduction_band_bottom_percent": {"Si 3p": 19, "the rest": 81}, "shares_of_the_highest_filled_state_percent": {"Si 3p": 93, "the rest": 7}, "shares_of_the_lowest_empty_state_percent": {"Si 3p": 17, "the rest": 83}}, "ground_state": {"method": "r²SCAN", "program": "our DFT code", "energy_above_hull_meV_per_atom": 0, "magnetic_order": "none"}, "notes_on_the_results": {"notes": ["The highest energy at which Rb 4p holds most of the states is −11.92 eV, and the next band begins 1.10 eV above that.", "The rest of the states lies in shells that aren't named, such as most elements' outer s, or in no orbital, as between the atoms. At the conduction-band bottom it is so large that the named shells are a poor description. Most metals' empty p shells aren't projected on, so their neighbours' counts and shares take in part of that weight."]}, "run_times": {"this_property": ["Our DFT code, r²SCAN single point with density of states (64 atoms, 3×3×3 k-mesh, 5×5×5 k-mesh for the density of states): 7.1 min on 16 vCPUs (AMD EPYC)."]}}